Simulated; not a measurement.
{"formula": "Pd2InO4", "space_group": "I4_1/a", "property": "optical response and colour of a metal", "method": {"name": "r²SCAN", "program": "dft", "known_error": "In our tests on 21 metals, its reflectance near 633 nm missed the measured one by 4 percentage points in the median, but by 19 to 28 in copper, TiN and AuAl₂, and in an earlier test by 38 in VN."}, "notes": ["The spectrum is that of independent particles, without local fields or spin–orbit coupling. The free electrons' damping isn't calculated, but taken as 0.1 eV. The transitions between bands are smeared by 0.1 eV, and their lifetimes, which would smooth peaks and dips, are left out.", "A reflectance is a flat surface's at normal incidence, and the colour is that of its mirror reflection in daylight. They and ε are means over polarisations. The film is free-standing and has that mean ε, and the sunlight is AM1.5G. The sphere is far smaller than the wavelength, and a value for a range is a mean over photon energy. The dip is the lowest clear local minimum from 390 to 750 nm, and its place is only rough.", "The lowest plasmon is taken as the first energy at which ε₁ rises through zero with an ε₂ under 2, or under 5 if that zero is sharp."], "values": {"unscreened_plasma_energy_of_free_electrons_eV": 3.1, "least_unscreened_plasma_energy_over_polarisations_eV": 0.4, "polarisation_of_plasmon_and_onset": "across c", "lowest_plasmon_eV": null, "interband_onset_eV": null, "reflectance_percent": {"450 nm": 26, "550 nm": 23, "633 nm": 20, "650 nm": 20}, "permittivity_at_633_nm": {"ε1": 5.7, "ε2": 3.0}, "dip_in_reflectance": {"wavelength_nm": 660, "reflectance_percent": 20}, "interband_ε2": {"0.5 eV": 2.1, "0.75 eV": 2.1, "1 eV": 2.5, "1.25 eV": 3.0, "1.5 eV": 3.4, "2 eV": 2.9, "3 eV": 5.3, "5 eV": 4.5}, "colour_CIELAB": {"L*": 54, "a*": 1, "b*": -7, "C*": 7}, "sunlight_absorbed_by_an_opaque_piece_percent": 68, "daylight_through_a_10_nm_film_percent": 68, "width_of_hyperbolic_range_eV": 0.81, "absorption_of_a_small_sphere_in_water_um2_per_um3": {"400 to 700 nm": 7.5, "700 to 1350 nm": 13}, "mean_interband_ε2_from_800_to_2500_nm": 2.6}, "structure": {"origin_choice": 2, "cell": {"a": 5.64, "c": 9.983}, "sites": [["Pd", "8c", 0, 0, 0], ["In", "4b", 0, 0.25, 0.625], ["O", "16f", 0.1692, 0.0653, 0.827]], "relaxed_in": "r²SCAN", "starting_structure": "a calculated one, made by putting other elements into a structure from the Materials Project or the Crystallography Open Database and relaxing it with the learned potential PET-OMat"}, "ground_state": {"method": "r²SCAN", "program": "dft", "energy_above_hull_meV_per_atom": 32, "magnetic_order": "none"}, "notes_on_the_results": {"notes": ["The free electrons' plasma energy is 3.10 eV (3.8 across c and 0.4 along c). The plasmon is given for light polarised across c, where the crystal conducts best. That polarisation's ε₁ first rises through zero at 1.30 eV, but with an ε₂ of 3.1 that is too damped to count as a plasmon. With such a loss a zero counts only if its width is under a fifth of its energy, and this one's width is 0.40 eV. That polarisation has no plasmon up to 24 eV. By axis, the lowest plasmons are: none under 8 eV (a zero at 1.30 eV is too damped) across c and 7.07 eV (a zero at 3.93 eV is too damped) along c.", "Up to 8 eV, the mean ε₂ of the transitions between bands has local peaks of 3.6 at 1.6 eV, 12 at 3.6 eV and 6.8 at 5.8 eV. For light polarised across c, the ε₂ of the transitions between bands is already over 1 at 0.3 eV, the lowest energy that is looked at, so no onset is given.", "At 633 nm, by axis, ε is 3.9 + 3.0i across c and 9.4 + 3.1i along c. Depending on the polarisation, it reflects 17% across c and 27% along c, a contrast of 10 points.", "Between 0.5 and 5 eV, a small sphere of it in water absorbs with its most prominent peak at 1.13 eV, where its cross-section for each volume is 24 μm² per μm³ and ε is −3.1 + 3.4i for the polarisation that absorbs most. By 5 eV that cross-section has risen further, to 42. The sphere's plasmon needs ε₁ near −3.5 and a small ε₂.", "From 0.3 eV, the lowest energy that is looked at, to 1.11 eV the crystal is hyperbolic: ε₁ is negative for one polarisation and positive for another, and in both larger in size than ε₂. The loss matters least at 0.50 eV, where ε is −48 + 14i across c and 10 + 1.2i along c. Its upper end is set by the negative ε₁, and just beyond it ε is −3.3 + 3.4i across c."]}, "run_times": {"this_property": ["r²SCAN single point with independent-particle optics (14 atoms, 432 k-points, 147 bands, k·p interpolation between the k-points): 1.9 min on 4 vCPUs (AMD EPYC)."]}}